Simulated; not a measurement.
{"series": "A film of tetragonal (P4mm) PbTiO₃ (001), 17 cation planes thick, ending in PbO, at the polar bulk's lattice, between two like electrodes, with Ca in place of all the outermost cations at the top face", "what_changes": "both electrodes", "about": "These values are gathered from the members' own records, and the series may have further members that aren't given here. A pair of members is compared in the methods that have both. The methods disagree on it if two put it in opposite orders, each by more than any stated margin, and it's otherwise too close to tell if one is within that margin. Signs are counted likewise. A percentage is null where the mean size is within the margin. Agreement between methods doesn't show that they're right.", "quantities": [{"quantity": "the electron barrier at the top electrode, with the polarisation pointing towards it, with HSE06's band edges, in eV", "methods_and_checks": ["Each is a shorted, periodic stack at 0 K, relaxed in r²SCAN+rVV10 in VASP from one domain, with interfaces that the learned potential PET-MAD proposed. The other methods are single points on that structure. The electrodes are strained onto the film, by amounts and in cells that can differ between members. An alloy is one ordered arrangement. A stack with an electrode of pure Fe, Co or Ni has collinear spin, and any other has no spin, even if it's magnetic. A barrier is the distance from the Fermi level to the film's band edge, extrapolated to its outermost cations along the straight line of the electrostatic potential at its middle's atoms, whose slope is the field. In a polar (001) fluorite that line is fitted with a tail from each face, which falls to 31% a plane, so its field is the one that the middle would have without the faces' distortions. The values with HSE06's edges are r²SCAN+rVV10's, moved by HSE06's shift of the edge in the film's bulk, so for one bulk their changes are r²SCAN+rVV10's own. These ideal interfaces miss our marks against measured ones, which are rough, oxidised and full of defects. Our 52 barriers with HSE06's edges are a mean of 0.6 eV (28%) off, counting three that we couldn't calculate as wholly wrong, and their changes between electrodes 0.47 eV (94%), with 71% of signs right. In GaN the Fermi level always came out too near the valence band, by up to 1.2 eV. In our own tests, HSE06 in the whole stack differed from its edges alone by a mean of 0.15 eV, and by up to 0.7 (25%). An electrode twice as thick moved two stacks' barriers by up to 0.07 eV (3%), and Quantum ESPRESSO matched VASP's PBEsol barriers to a mean of 0.01 eV (under 1%). Faces of nearly the same energy can have very different barriers, and the search can miss a lower one. Between HfO₂, Hf₀.₅Zr₀.₅O₂ and ZrO₂ on one electrode, beyond the usual shift between those films, 30% of the barriers differed by over 0.25 eV (14% of their mean), and the worst by 2.5 eV, which can reverse the change on switching. So such a difference may come from the face that was found, and not from the film or electrode."], "members": [{"member": "Pt(001)", "note": "Its cell has 15 Å², with an electrode strained by up to 1%. It has doubts on the k-mesh. "}, {"member": "RuO₂-ended SrRuO₃(001)", "note": "Its cell has 15 Å², with an electrode strained by up to 1%. It has doubts on spin and carriers that may spill into the film in r²SCAN+rVV10.", "HSE06's edges on r²SCAN+rVV10's line-up": 0.52}]}, {"quantity": "the electron barrier at the top electrode, with the polarisation pointing towards it, in eV", "methods_and_checks": ["Each is a shorted, periodic stack at 0 K, relaxed in r²SCAN+rVV10 in VASP from one domain, with interfaces that the learned potential PET-MAD proposed. The other methods are single points on that structure. The electrodes are strained onto the film, by amounts and in cells that can differ between members. An alloy is one ordered arrangement. A stack with an electrode of pure Fe, Co or Ni has collinear spin, and any other has no spin, even if it's magnetic. A barrier is the distance from the Fermi level to the film's band edge, extrapolated to its outermost cations along the straight line of the electrostatic potential at its middle's atoms, whose slope is the field. In a polar (001) fluorite that line is fitted with a tail from each face, which falls to 31% a plane, so its field is the one that the middle would have without the faces' distortions. These ideal interfaces miss our marks against measured ones, which are rough, oxidised and full of defects. Our 52 barriers with HSE06's edges are a mean of 0.6 eV (28%) off, counting three that we couldn't calculate as wholly wrong, and their changes between electrodes 0.47 eV (94%), with 71% of signs right. In GaN the Fermi level always came out too near the valence band, by up to 1.2 eV. In our own tests, HSE06 in the whole stack differed from its edges alone by a mean of 0.15 eV, and by up to 0.7 (25%). An electrode twice as thick moved two stacks' barriers by up to 0.07 eV (3%), and Quantum ESPRESSO matched VASP's PBEsol barriers to a mean of 0.01 eV (under 1%). Faces of nearly the same energy can have very different barriers, and the search can miss a lower one. Between HfO₂, Hf₀.₅Zr₀.₅O₂ and ZrO₂ on one electrode, beyond the usual shift between those films, 30% of the barriers differed by over 0.25 eV (14% of their mean), and the worst by 2.5 eV, which can reverse the change on switching. So such a difference may come from the face that was found, and not from the film or electrode."], "members": [{"member": "Pt(001)", "note": "Its cell has 15 Å², with an electrode strained by up to 1%. It has doubts on the k-mesh. ", "r²SCAN+rVV10": -0.37, "PBEsol": -0.36, "LDA": -0.37, "RPBE": -0.35, "TASK": -0.36}, {"member": "RuO₂-ended SrRuO₃(001)", "note": "Its cell has 15 Å², with an electrode strained by up to 1%. It has doubts on spin and carriers that may spill into the film in r²SCAN+rVV10.", "r²SCAN+rVV10": 0.0, "LDA": -0.18, "RPBE": -0.1, "TASK": 0.08}]}, {"quantity": "the electron barrier at the top electrode, with the polarisation pointing away from it, with HSE06's band edges, in eV", "methods_and_checks": ["Each is a shorted, periodic stack at 0 K, relaxed in r²SCAN+rVV10 in VASP from one domain, with interfaces that the learned potential PET-MAD proposed. The other methods are single points on that structure. The electrodes are strained onto the film, by amounts and in cells that can differ between members. An alloy is one ordered arrangement. A stack with an electrode of pure Fe, Co or Ni has collinear spin, and any other has no spin, even if it's magnetic. A barrier is the distance from the Fermi level to the film's band edge, extrapolated to its outermost cations along the straight line of the electrostatic potential at its middle's atoms, whose slope is the field. In a polar (001) fluorite that line is fitted with a tail from each face, which falls to 31% a plane, so its field is the one that the middle would have without the faces' distortions. The values with HSE06's edges are r²SCAN+rVV10's, moved by HSE06's shift of the edge in the film's bulk, so for one bulk their changes are r²SCAN+rVV10's own. These ideal interfaces miss our marks against measured ones, which are rough, oxidised and full of defects. Our 52 barriers with HSE06's edges are a mean of 0.6 eV (28%) off, counting three that we couldn't calculate as wholly wrong, and their changes between electrodes 0.47 eV (94%), with 71% of signs right. In GaN the Fermi level always came out too near the valence band, by up to 1.2 eV. In our own tests, HSE06 in the whole stack differed from its edges alone by a mean of 0.15 eV, and by up to 0.7 (25%). An electrode twice as thick moved two stacks' barriers by up to 0.07 eV (3%), and Quantum ESPRESSO matched VASP's PBEsol barriers to a mean of 0.01 eV (under 1%). Faces of nearly the same energy can have very different barriers, and the search can miss a lower one. Between HfO₂, Hf₀.₅Zr₀.₅O₂ and ZrO₂ on one electrode, beyond the usual shift between those films, 30% of the barriers differed by over 0.25 eV (14% of their mean), and the worst by 2.5 eV, which can reverse the change on switching. So such a difference may come from the face that was found, and not from the film or electrode."], "members": [{"member": "Pt(001)", "note": "Its cell has 15 Å², with an electrode strained by up to 1%. It has doubts on the k-mesh. ", "HSE06's edges on r²SCAN+rVV10's line-up": 2.11}, {"member": "RuO₂-ended SrRuO₃(001)", "note": "Its cell has 15 Å², with an electrode strained by up to 1%. It has doubts on spin and carriers that may spill into the film in r²SCAN+rVV10.", "HSE06's edges on r²SCAN+rVV10's line-up": 2.07}]}, {"quantity": "the electron barrier at the top electrode, with the polarisation pointing away from it, in eV", "methods_and_checks": ["Each is a shorted, periodic stack at 0 K, relaxed in r²SCAN+rVV10 in VASP from one domain, with interfaces that the learned potential PET-MAD proposed. The other methods are single points on that structure. The electrodes are strained onto the film, by amounts and in cells that can differ between members. An alloy is one ordered arrangement. A stack with an electrode of pure Fe, Co or Ni has collinear spin, and any other has no spin, even if it's magnetic. A barrier is the distance from the Fermi level to the film's band edge, extrapolated to its outermost cations along the straight line of the electrostatic potential at its middle's atoms, whose slope is the field. In a polar (001) fluorite that line is fitted with a tail from each face, which falls to 31% a plane, so its field is the one that the middle would have without the faces' distortions. These ideal interfaces miss our marks against measured ones, which are rough, oxidised and full of defects. Our 52 barriers with HSE06's edges are a mean of 0.6 eV (28%) off, counting three that we couldn't calculate as wholly wrong, and their changes between electrodes 0.47 eV (94%), with 71% of signs right. In GaN the Fermi level always came out too near the valence band, by up to 1.2 eV. In our own tests, HSE06 in the whole stack differed from its edges alone by a mean of 0.15 eV, and by up to 0.7 (25%). An electrode twice as thick moved two stacks' barriers by up to 0.07 eV (3%), and Quantum ESPRESSO matched VASP's PBEsol barriers to a mean of 0.01 eV (under 1%). Faces of nearly the same energy can have very different barriers, and the search can miss a lower one. Between HfO₂, Hf₀.₅Zr₀.₅O₂ and ZrO₂ on one electrode, beyond the usual shift between those films, 30% of the barriers differed by over 0.25 eV (14% of their mean), and the worst by 2.5 eV, which can reverse the change on switching. So such a difference may come from the face that was found, and not from the film or electrode."], "members": [{"member": "Pt(001)", "note": "Its cell has 15 Å², with an electrode strained by up to 1%. It has doubts on the k-mesh. ", "r²SCAN+rVV10": 1.59, "PBEsol": 1.26, "LDA": 1.2, "RPBE": 1.32, "TASK": 1.91}, {"member": "RuO₂-ended SrRuO₃(001)", "note": "Its cell has 15 Å², with an electrode strained by up to 1%. It has doubts on spin and carriers that may spill into the film in r²SCAN+rVV10.", "r²SCAN+rVV10": 1.54, "PBEsol": 1.18, "LDA": 1.13, "RPBE": 1.25, "TASK": 1.8}], "agreement": {"margin": 0.05, "all methods": {"on_each_member's_sign": {"agree": 2, "disagree": 0}, "on_each_pair's_order": {"agree": 0, "disagree": 0}}, "PBEsol against r²SCAN+rVV10": {"on_each_member's_sign": {"agree": 2, "disagree": 0}, "on_each_pair's_order": {"agree": 0, "disagree": 0}, "mean_difference": -0.345, "mean_absolute_difference_as_percent_of_the_mean_size": 22.0, "mean_absolute_difference_in_changes_between_members_as_percent_of_their_mean_size": 60.0}, "LDA against r²SCAN+rVV10": {"on_each_member's_sign": {"agree": 2, "disagree": 0}, "on_each_pair's_order": {"agree": 0, "disagree": 0}, "mean_difference": -0.4, "mean_absolute_difference_as_percent_of_the_mean_size": 25.6, "mean_absolute_difference_in_changes_between_members_as_percent_of_their_mean_size": 40.0}, "RPBE against r²SCAN+rVV10": {"on_each_member's_sign": {"agree": 2, "disagree": 0}, "on_each_pair's_order": {"agree": 0, "disagree": 0}, "mean_difference": -0.28, "mean_absolute_difference_as_percent_of_the_mean_size": 17.9, "mean_absolute_difference_in_changes_between_members_as_percent_of_their_mean_size": 40.0}, "TASK against r²SCAN+rVV10": {"on_each_member's_sign": {"agree": 2, "disagree": 0}, "on_each_pair's_order": {"agree": 0, "disagree": 0}, "mean_difference": 0.29, "mean_absolute_difference_as_percent_of_the_mean_size": 18.5, "mean_absolute_difference_in_changes_between_members_as_percent_of_their_mean_size": 120.0}}}, {"quantity": "the upward polarisation in the film's middle, as a share of the bulk's at the same strain, after relaxing from the upward state", "methods_and_checks": ["Each is a shorted, periodic stack at 0 K, relaxed in r²SCAN+rVV10 in VASP from one domain, with interfaces that the learned potential PET-MAD proposed. The other methods are single points on that structure. The electrodes are strained onto the film, by amounts and in cells that can differ between members. An alloy is one ordered arrangement. A stack with an electrode of pure Fe, Co or Ni has collinear spin, and any other has no spin, even if it's magnetic. The barriers' changes on switching also miss our mark. Eight are a mean of 0.7 eV (130%) from measured ones, which is worse than guessing no change. SrRuO₃'s screening length on BaTiO₃ is 2.1 and 3.4 times two measured ones. An electrode twice as thick moved two stacks' changes by 0.05 eV (14 and 10%). Faces of nearly the same energy can have very different barriers, and the search can miss a lower one. Between HfO₂, Hf₀.₅Zr₀.₅O₂ and ZrO₂ on one electrode, beyond the usual shift between those films, 30% of the barriers differed by over 0.25 eV (14% of their mean), and the worst by 2.5 eV, which can reverse the change on switching. So such a difference may come from the face that was found, and not from the film or electrode."], "members": [{"member": "Pt(001)", "note": "Its cell has 15 Å², with an electrode strained by up to 1%. It has doubts on the k-mesh. ", "r²SCAN+rVV10": 0.63}, {"member": "RuO₂-ended SrRuO₃(001)", "note": "Its cell has 15 Å², with an electrode strained by up to 1%. It has doubts on spin and carriers that may spill into the film in r²SCAN+rVV10.", "r²SCAN+rVV10": 0.69}]}, {"quantity": "the downward polarisation in the film's middle, as a share of the bulk's at the same strain, after relaxing from the downward state", "methods_and_checks": ["Each is a shorted, periodic stack at 0 K, relaxed in r²SCAN+rVV10 in VASP from one domain, with interfaces that the learned potential PET-MAD proposed. The other methods are single points on that structure. The electrodes are strained onto the film, by amounts and in cells that can differ between members. An alloy is one ordered arrangement. A stack with an electrode of pure Fe, Co or Ni has collinear spin, and any other has no spin, even if it's magnetic. The barriers' changes on switching also miss our mark. Eight are a mean of 0.7 eV (130%) from measured ones, which is worse than guessing no change. SrRuO₃'s screening length on BaTiO₃ is 2.1 and 3.4 times two measured ones. An electrode twice as thick moved two stacks' changes by 0.05 eV (14 and 10%). Faces of nearly the same energy can have very different barriers, and the search can miss a lower one. Between HfO₂, Hf₀.₅Zr₀.₅O₂ and ZrO₂ on one electrode, beyond the usual shift between those films, 30% of the barriers differed by over 0.25 eV (14% of their mean), and the worst by 2.5 eV, which can reverse the change on switching. So such a difference may come from the face that was found, and not from the film or electrode."], "members": [{"member": "Pt(001)", "note": "Its cell has 15 Å², with an electrode strained by up to 1%. It has doubts on the k-mesh. ", "r²SCAN+rVV10": 0.91}, {"member": "RuO₂-ended SrRuO₃(001)", "note": "Its cell has 15 Å², with an electrode strained by up to 1%. It has doubts on spin and carriers that may spill into the film in r²SCAN+rVV10.", "r²SCAN+rVV10": 0.68}]}, {"quantity": "the top electrode's electron barrier with the polarisation pointing away from it, less that with it pointing towards it, in eV", "methods_and_checks": ["Each is a shorted, periodic stack at 0 K, relaxed in r²SCAN+rVV10 in VASP from one domain, with interfaces that the learned potential PET-MAD proposed. The other methods are single points on that structure. The electrodes are strained onto the film, by amounts and in cells that can differ between members. An alloy is one ordered arrangement. A stack with an electrode of pure Fe, Co or Ni has collinear spin, and any other has no spin, even if it's magnetic. A barrier is the distance from the Fermi level to the film's band edge, extrapolated to its outermost cations along the straight line of the electrostatic potential at its middle's atoms, whose slope is the field. In a polar (001) fluorite that line is fitted with a tail from each face, which falls to 31% a plane, so its field is the one that the middle would have without the faces' distortions. A cubic electrode on a perovskite starts from one registry in both polarities, and otherwise each polarity has its own lowest interfaces. A change in their bonding can outweigh the imperfect screening, and reverse the sign. The barriers' changes on switching also miss our mark. Eight are a mean of 0.7 eV (130%) from measured ones, which is worse than guessing no change. SrRuO₃'s screening length on BaTiO₃ is 2.1 and 3.4 times two measured ones. An electrode twice as thick moved two stacks' changes by 0.05 eV (14 and 10%). Faces of nearly the same energy can have very different barriers, and the search can miss a lower one. Between HfO₂, Hf₀.₅Zr₀.₅O₂ and ZrO₂ on one electrode, beyond the usual shift between those films, 30% of the barriers differed by over 0.25 eV (14% of their mean), and the worst by 2.5 eV, which can reverse the change on switching. So such a difference may come from the face that was found, and not from the film or electrode."], "members": [{"member": "Pt(001)", "note": "Its cell has 15 Å², with an electrode strained by up to 1%. It has doubts on the k-mesh. "}, {"member": "RuO₂-ended SrRuO₃(001)", "note": "Its cell has 15 Å², with an electrode strained by up to 1%. It has doubts on spin and carriers that may spill into the film in r²SCAN+rVV10.", "r²SCAN+rVV10": 1.55, "PBEsol": 1.32, "LDA": 1.31, "RPBE": 1.35, "TASK": 1.72}]}, {"quantity": "the top electrode's effective screening length, in Å", "methods_and_checks": ["Each is a shorted, periodic stack at 0 K, relaxed in r²SCAN+rVV10 in VASP from one domain, with interfaces that the learned potential PET-MAD proposed. The other methods are single points on that structure. The electrodes are strained onto the film, by amounts and in cells that can differ between members. An alloy is one ordered arrangement. A stack with an electrode of pure Fe, Co or Ni has collinear spin, and any other has no spin, even if it's magnetic. A barrier is the distance from the Fermi level to the film's band edge, extrapolated to its outermost cations along the straight line of the electrostatic potential at its middle's atoms, whose slope is the field. In a polar (001) fluorite that line is fitted with a tail from each face, which falls to 31% a plane, so its field is the one that the middle would have without the faces' distortions. The effective screening length is ε₀ times the barrier's change on switching, over the displacement field's. A cubic electrode on a perovskite starts from one registry in both polarities, and otherwise each polarity has its own lowest interfaces. A change in their bonding can outweigh the imperfect screening, and reverse the sign. The barriers' changes on switching also miss our mark. Eight are a mean of 0.7 eV (130%) from measured ones, which is worse than guessing no change. SrRuO₃'s screening length on BaTiO₃ is 2.1 and 3.4 times two measured ones. An electrode twice as thick moved two stacks' changes by 0.05 eV (14 and 10%). Faces of nearly the same energy can have very different barriers, and the search can miss a lower one. Between HfO₂, Hf₀.₅Zr₀.₅O₂ and ZrO₂ on one electrode, beyond the usual shift between those films, 30% of the barriers differed by over 0.25 eV (14% of their mean), and the worst by 2.5 eV, which can reverse the change on switching. So such a difference may come from the face that was found, and not from the film or electrode."], "members": [{"member": "Pt(001)", "note": "Its cell has 15 Å², with an electrode strained by up to 1%. It has doubts on the k-mesh. "}, {"member": "RuO₂-ended SrRuO₃(001)", "note": "Its cell has 15 Å², with an electrode strained by up to 1%. It has doubts on spin and carriers that may spill into the film in r²SCAN+rVV10.", "r²SCAN+rVV10": 0.114}]}, {"quantity": "the built-in voltage, as the top's electron barrier less the bottom's at no displacement field, in V", "methods_and_checks": ["Each is a shorted, periodic stack at 0 K, relaxed in r²SCAN+rVV10 in VASP from one domain, with interfaces that the learned potential PET-MAD proposed. The other methods are single points on that structure. The electrodes are strained onto the film, by amounts and in cells that can differ between members. An alloy is one ordered arrangement. A stack with an electrode of pure Fe, Co or Ni has collinear spin, and any other has no spin, even if it's magnetic. A barrier is the distance from the Fermi level to the film's band edge, extrapolated to its outermost cations along the straight line of the electrostatic potential at its middle's atoms, whose slope is the field. In a polar (001) fluorite that line is fitted with a tail from each face, which falls to 31% a plane, so its field is the one that the middle would have without the faces' distortions. The four built-in voltages that we checked against measurements were a mean of 1.3 V (about 190%) off, and two had the wrong sign. Faces of nearly the same energy can have very different barriers, and the search can miss a lower one. Between HfO₂, Hf₀.₅Zr₀.₅O₂ and ZrO₂ on one electrode, beyond the usual shift between those films, 30% of the barriers differed by over 0.25 eV (14% of their mean), and the worst by 2.5 eV, which can reverse the change on switching. So such a difference may come from the face that was found, and not from the film or electrode."], "members": [{"member": "Pt(001)", "note": "Its cell has 15 Å², with an electrode strained by up to 1%. It has doubts on the k-mesh. "}, {"member": "RuO₂-ended SrRuO₃(001)", "note": "Its cell has 15 Å², with an electrode strained by up to 1%. It has doubts on spin and carriers that may spill into the film in r²SCAN+rVV10.", "r²SCAN+rVV10": 0.07, "PBEsol": 0.07, "LDA": 0.08, "RPBE": 0.07, "TASK": 0.06}]}, {"quantity": "the energy polarised upwards less downwards, in J/m²", "methods_and_checks": ["Each is a shorted, periodic stack at 0 K, relaxed in r²SCAN+rVV10 in VASP from one domain, with interfaces that the learned potential PET-MAD proposed. The other methods are single points on that structure. The electrodes are strained onto the film, by amounts and in cells that can differ between members. An alloy is one ordered arrangement. A stack with an electrode of pure Fe, Co or Ni has collinear spin, and any other has no spin, even if it's magnetic. These energies have no measured values to be checked against. Faces of nearly the same energy can have very different barriers, and the search can miss a lower one. Between HfO₂, Hf₀.₅Zr₀.₅O₂ and ZrO₂ on one electrode, beyond the usual shift between those films, 30% of the barriers differed by over 0.25 eV (14% of their mean), and the worst by 2.5 eV, which can reverse the change on switching. So such a difference may come from the face that was found, and not from the film or electrode."], "members": [{"member": "Pt(001)", "note": "Its cell has 15 Å², with an electrode strained by up to 1%. It has doubts on the k-mesh. ", "r²SCAN+rVV10": 0.85, "PBEsol": 0.79}, {"member": "RuO₂-ended SrRuO₃(001)", "note": "Its cell has 15 Å², with an electrode strained by up to 1%. It has doubts on spin and carriers that may spill into the film in r²SCAN+rVV10.", "r²SCAN+rVV10": -0.09, "PBEsol": -0.09, "LDA": -0.11, "RPBE": -0.06}]}]}